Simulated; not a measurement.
{"formula": "Ti2TaAu", "space_group": "P4/mmm", "property": "optical response and colour of a metal", "method": {"name": "r²SCAN", "program": "dft", "known_error": "In our tests on 21 metals, its reflectance near 633 nm missed the measured one by 4 percentage points in the median, but by 19 to 28 in copper, TiN and AuAl₂, and in an earlier test by 38 in VN."}, "notes": ["The spectrum is that of independent particles, without local fields or spin–orbit coupling. The free electrons' damping isn't calculated, but taken as 0.1 eV. The transitions between bands are smeared by 0.1 eV, and their lifetimes, which would smooth peaks and dips, are left out.", "A reflectance is a flat surface's at normal incidence, and the colour is that of its mirror reflection in daylight. They and ε are means over polarisations. The film is free-standing and has that mean ε, and the sunlight is AM1.5G. The sphere is far smaller than the wavelength, and a value for a range is a mean over photon energy. The dip is the lowest clear local minimum from 390 to 750 nm, and its place is only rough.", "r²SCAN puts the filled d bands of Au too high, so any transitions from them begin too low, in a true metal by some tenths of an eV.", "The lowest plasmon is taken as the first energy at which ε₁ rises through zero with an ε₂ under 2, or under 5 if that zero is sharp. The strongest peak of energy loss can lie far higher. Over 8 eV ε₁ often grazes zero, so the plasmon can be many eV wide, and another zero could have counted. Its energy hasn't been tested against measurement."], "structure": {"cell": {"a": 3.248, "c": 6.448}, "sites": [["Ti", "2g", 0, 0, 0.2441], ["Ta", "1c", 0.5, 0.5, 0], ["Au", "1d", 0.5, 0.5, 0.5]], "relaxed_in": "r²SCAN", "starting_structure": "a calculated one from the Alexandria database"}, "values": {"unscreened_plasma_energy_of_free_electrons_eV": 5.16, "least_unscreened_plasma_energy_over_polarisations_eV": 4.18, "polarisation_of_plasmon_and_onset": "across c", "lowest_plasmon_eV": 13.94, "interband_onset_eV": null, "reflectance_percent": {"450 nm": 49, "550 nm": 54, "633 nm": 57, "650 nm": 58}, "permittivity_at_633_nm": {"ε1": -3.7, "ε2": 20}, "dip_in_reflectance": {"wavelength_nm": 410, "reflectance_percent": 47}, "interband_ε2": {"0.5 eV": 58, "0.75 eV": 42, "1 eV": 43, "1.25 eV": 26, "1.5 eV": 23, "2 eV": 19, "3 eV": 15, "5 eV": 8.5}, "plasmonic_quality_−ε1/ε2_at_633_nm": 0.19, "colour_CIELAB": {"L*": 78, "a*": 1, "b*": 5, "C*": 5}, "sunlight_absorbed_by_an_opaque_piece_percent": 39, "daylight_through_a_10_nm_film_percent": 25, "width_of_hyperbolic_range_eV": 0.0, "absorption_of_a_small_sphere_in_water_um2_per_um3": {"400 to 700 nm": 15, "700 to 1350 nm": 5.0}, "mean_interband_ε2_from_800_to_2500_nm": 36}, "ground_state": {"method": "r²SCAN", "program": "dft", "energy_above_hull_meV_per_atom": 61, "magnetic_order": "none"}, "notes_on_the_results": {"notes": ["The free electrons' plasma energy is 5.16 eV (5.6 across c and 4.2 along c). The plasmon is given for light polarised across c, where the crystal conducts best. That polarisation's ε₁ first rises through zero at 2.85 eV, but with an ε₂ of 15 that is too damped to count as a plasmon. The lowest zero that is sharp, or has little loss, is the plasmon at 13.94 eV.", "Up to 8 eV, the mean ε₂ of the transitions between bands has a local peak of 12 at 5.8 eV. For light polarised across c, the ε₂ of the transitions between bands is already over 1 at 0.3 eV, the lowest energy that is looked at, so no onset is given. A clear window, in which it stays under 1 just above the plasmon, is looked for only where the plasmon lies under 5 eV.", "At 633 nm, depending on the polarisation, it reflects 59% across c and 55% along c, a contrast of 4 points.", "Between 0.5 and 5 eV, a small sphere of it in water absorbs with its most prominent peak at 4.56 eV, where its cross-section for each volume is 58 μm² per μm³ and ε is −1.8 + 6.6i for the polarisation that absorbs most. The sphere's plasmon needs ε₁ near −3.5 and a small ε₂.", "From 4.88 eV to 5.79 eV, ε₁ is negative for one polarisation and positive for another, and that is the widest of several such stretches. But to count as hyperbolic it has to be larger in size than ε₂ in both, and no such range is 0.05 eV wide. Within that stretch it comes nearest at 5.24 eV, where ε is 2.2 + 7.9i across c and −3.8 + 9.5i along c."]}, "run_times": {"this_property": ["r²SCAN single point with independent-particle optics (4 atoms, 968 k-points, 484-point k-mesh for the optics, 66 bands, k·p interpolation between the k-points): 29 s on 4 vCPUs (AMD EPYC)."]}}